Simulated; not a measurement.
{"formula": "C21H17N", "space_group": "P-1", "property": "refractive index and optical absorption", "method": {"name": "r²SCAN+rVV10 by independent particles, moved to HSE06's gap, without excitons, local fields, phonons or spin–orbit coupling", "program": "dft", "known_error": "In our tests on three crystals of molecules or rare-gas atoms the refractive index was 6 to 9% too high, partly because their relaxed cells are denser than the measured ones."}, "notes": ["Local fields, which are strong in a molecule or a molecular ion, would lower the index most along its bonds, and can halve the birefringence.", "The onsets rest on HSE06's gap, which is too narrow in such crystals, and leave out excitons, which lower a real edge and so take back much of that error, or reverse it. In our two tests, that gap lay 0.3 and 0.4 eV above the measured edge of absorption.", "Coordinates of k are in the reciprocal axes of the conventional cell.", "The remaining notes are on the crystal's structure and ground state.", "In a crystal of molecules, the gap in r²SCAN+rVV10 was typically 35 to 45% narrower than by G₀W₀ in our tests."], "caution": "Some of these results are doubtful; see the notes after them.", "structure": {"cell": {"a": 8.391, "b": 8.765, "c": 10.205, "alpha": 79.03, "beta": 79.49, "gamma": 89.39}, "sites": [["C", "2i", 0.0094, 0.2361, 0.4879], ["C", "2i", 0.0269, 0.7378, 0.6436], ["C", "2i", 0.0818, 0.365, 0.2415], ["C", "2i", 0.0909, 0.8628, 0.4076], ["C", "2i", 0.1569, 0.3103, 0.5153], ["C", "2i", 0.1616, 0.814, 0.6655], ["C", "2i", 0.2005, 0.9283, 0.0258], ["C", "2i", 0.2045, 0.7678, 0.0704], ["C", "2i", 0.2282, 0.9349, 0.4299], ["C", "2i", 0.2623, 0.9119, 0.5607], ["C", "2i", 0.2596, 0.2911, 0.8726], ["C", "2i", 0.3116, 0.434, 0.7905], ["C", "2i", 0.3205, 0.9984, 0.9201], ["C", "2i", 0.3261, 0.6798, 0.0108], ["C", "2i", 0.3474, 0.1607, 0.8505], ["C", "2i", 0.4472, 0.9866, 0.2498], ["C", "2i", 0.4435, 0.9097, 0.8606], ["C", "2i", 0.4473, 0.7507, 0.9048], ["C", "2i", 0.4492, 0.4462, 0.6892], ["C", "2i", 0.4618, 0.6848, 0.3333], ["C", "2i", 0.4865, 0.1719, 0.7476], ["H", "2i", 0.0265, 0.3908, 0.151], ["H", "2i", 0.0609, 0.8866, 0.3069], ["H", "2i", 0.1105, 0.4749, 0.2688], ["H", "2i", 0.1061, 0.9961, 0.0736], ["H", "2i", 0.1121, 0.7109, 0.1533], ["H", "2i", 0.1503, 0.4374, 0.4971], ["H", "2i", 0.1723, 0.2705, 0.6199], ["H", "2i", 0.1527, 0.2822, 0.9518], ["H", "2i", 0.1969, 0.3081, 0.2154], ["H", "2i", 0.1883, 0.7975, 0.7674], ["H", "2i", 0.2656, 0.2813, 0.4483], ["H", "2i", 0.2444, 0.5374, 0.8046], ["H", "2i", 0.3265, 0.5553, 0.0473], ["H", "2i", 0.3667, 0.9705, 0.5792], ["H", "2i", 0.3552, 0.6738, 0.4124], ["H", "2i", 0.4589, 0.3171, 0.1434], ["H", "2i", 0.4868, 0.5589, 0.6265], ["N", "2i", 0.3258, 0.037, 0.3233]], "relaxed_in": "r²SCAN+rVV10", "starting_structure": "a measured one from the Crystallography Open Database"}, "values": {"refractive_index_at_long_wavelengths": 1.86, "electronic_permittivity": 3.47, "refractive_index_at_589_nm": 1.94, "refractive_index_at_589_nm_by_polarisation": {"at 35° from c": 1.68, "at 39° from b": 1.97, "at 56° from b": 2.14}, "birefringence_at_long_wavelengths": 0.392, "birefringence_at_589_nm": 0.463, "abbe_number": 14, "onset_of_direct_absorption_at_1_per_μm_eV": 3.52, "onset_above_band_gap_eV": 0.68, "onset_of_direct_absorption_at_10_per_μm_eV": 4.18, "direct_absorption_at_589_nm_per_μm": 0, "efficiency_of_an_ideal_solar_cell_0.5_μm_thick_by_direct_absorption_percent": 2.0}, "ground_state": {"method": "r²SCAN+rVV10", "program": "dft", "energy_above_hull_meV_per_atom": 158, "magnetic_order": "none"}, "notes_on_the_results": {"notes": ["Every transition is moved up by 0.80 eV, which makes the least direct gap 2.84 eV, as in HSE06. That is also its band gap.", "The transition across r²SCAN+rVV10's least direct gap, at the zone-boundary point k = (0, 0, 0.5), is forbidden or nearly so: its Kane energy 2|p|²/m is under 0.01 eV. The first transition at that point whose mean Kane energy is 1 eV or more lies 1.38 eV higher.", "Direct absorption that is under 1 per μm, but can still matter in a thick piece, begins at the least direct gap of 2.84 eV.", "Some polarisation reaches 1 per μm at 3.16 eV, but from 3.23 to 3.50 eV none does, and only at 4.20 eV do they all. The first polarisation lies at 50° from c and the last at 40° from c, 85° apart. In between, the strongest absorption falls back to 0.00 per μm, at 3.39 eV.", "Up to 10 eV, the mean ε₂, smoothed by 0.1 eV, has 5 peaks, of which the lowest in energy and the most prominent are 0.46 at 3.7 eV, 5.4 at 4.7 eV, 4.8 at 5.4 eV and 3.6 at 6.3 eV.", "Sunlight (AM1.5G) offers 2.8 mA/cm² above the band gap of 2.84 eV, of which a film 500 nm thick on a mirror, with no reflection at its front, absorbs 0.9. With only the radiative loss of a perfect absorber with that gap, a film's efficiency would be 2.0%.", "A weaker band lies below the main absorption, and the onset at 1 per μm may be either's."]}, "run_times": {"this_property": ["HSE06 single point with band energies (78 atoms, 12 k-points, bands at 6 k-points): 47 s on 32 vCPUs (Intel Xeon).", "r²SCAN+rVV10 single point with independent-particle optics (78 atoms, 30 k-points, 287 bands, k·p interpolation between the k-points): 43 s on 16 vCPUs (AMD EPYC).", "r²SCAN+rVV10 single point with independent-particle optics (78 atoms, 30 k-points, 1 k-point for the optics, 99 empty bands): 44 s on 16 vCPUs (AMD EPYC).", "Together these used 48 vCPU-minutes."]}}